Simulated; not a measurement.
{"subject": "GaSb with Ge on 3.12% of the Ga sites (5.5×10²⁰ cm⁻³)", "series": ["Dopants on 3.12% of the Ga sites of GaSb (5.5×10²⁰ cm⁻³)", "Ge on Ga in GaSb"], "host": {"name": "GaSb", "space_group": "F-43m", "conventional_vectors_ang": {"a": [0.0, 0.0, -6.105], "b": [0.0, 6.105, 0.0], "c": [6.105, 0.0, 0.0]}, "about": "Its lattice was relaxed beforehand in our DFT code, with r²SCAN+rVV10.", "conduction_edge_at": "Γ", "valence_edge_at": "Γ"}, "cell": {"about": "One neutral dopant in a periodic cell with the undoped lattice, so the dopants form an ordered array, all of them substitutional, with no pairs, clusters or compensating defects. It doesn't show whether so much can be dissolved, or how much of it would be active in a real sample. In particular, one neutral dopant can't form a negative DX centre by taking another's electron.", "formula": "Ga31Sb32Ge", "nearest_dopants_apart_ang": 12.2, "vectors_ang": [[12.209, 0.0, 0.0], [0.0, 12.209, 0.0], [0.0, 0.0, 12.209]]}, "structure": {"method": "r²SCAN in VASP 6.6.1 (our patched build), on a k-mesh of 3×3×3, through Γ, with our own optimiser. PBEsol first relaxed 6 starts with no symmetry in a cell of 64 atoms: the dopant on its site, with its neighbours moved out or in, with a bond broken in either of two ways, and shaken. r²SCAN then relaxed the lowest few there, each with the symmetry that it nearly had, and the best once more with no symmetry and a bond stretched. A form with less symmetry is taken only if it's lower by about 0.03 eV. In r²SCAN, a dopant whose valence differs from the replaced atom's began with a moment, and unless one is given lost it, or was lower without it. A hybrid's own relaxation, which wasn't run, might trap a carrier that this leaves free. On a k-mesh of 5×5×5, through Γ, the best form's forces were large, so it was relaxed again there.", "site": "Ga site, beside 4 Sb", "point_group": "-43m", "keeps_the_site's_symmetry": true, "dopant's_move_ang": 0.0, "bonds_ang": ["Sb 2.690", "Sb 2.690", "Sb 2.690", "Sb 2.690"], "the_replaced_atom's_bonds_ang": ["Sb 2.643", "Sb 2.643", "Sb 2.643", "Sb 2.643"], "atoms_near_the_dopant_ang": ["Ge 0.000 0.000 0.000", "Sb 1.553 -1.553 -1.553", "Sb 1.553 1.553 1.553", "Sb -1.553 -1.553 1.553", "Sb -1.553 1.553 -1.553"]}, "lattice_strain": {"method": "r²SCAN in VASP 6.6.1 (our patched build): the doped cell's stress, less the undoped cell's and corrected for the plane waves' cutoff and the forces left on its atoms, over the host's stiffness. This is the strain that would free the cell, to first order, averaged over the dopant's orientations. It includes the free carriers' own effect. The bands below are at the undoped lattice, and the gap's further change is the undoped host's under this strain, in r²SCAN.", "known_error": "Against measured lattices, for 17 dopants in Si, Ge, diamond, GaAs, GaSb and two oxides, the median error in the strain over the dopants' density was 0.25 Å³, or 9%, with every sign right, which passed our check. In those oxides, Nb's in SrTiO₃ was 1% too large, and Sn's in In₂O₃ 37% too small. It has no layered host. ", "mean_linear_strain_percent": 0.15, "linear_strain_over_the_dopants'_density_ang3": 2.73, "gap's_further_change_eV": -0.034}, "bands": {"method": "Each method is a self-consistent run in VASP 6.6.1 (our patched build) on the structure above, with a Gaussian smearing of 0.08 eV and no spin–orbit coupling. Our own script unfolds its orbitals by projecting them on the host's Bloch states. A doped cell's band edge is where most of the weight of the host's edge state has gone, so the dopant's own states may lie in the gap beyond it. Where the dopant splits degenerate states, an edge or valley is the mean of those that fold onto one k-point of the cell. Changes are from the same cell with no dopant, and an edge's own shift is against the mean potential at the cores of the host's atoms beyond the dopant's neighbours. A share on an atom is that of the weight within all the atoms' spheres. Carriers count as free where over half of their orbital (or 35%, if that gives a whole number of them) lies on the host's few states nearest the edge, or nearly all on its nearest dozen, and the edge itself holds some. Two filled orbitals that share one such state evenly count as one. The plane waves reach 430 eV, with the PAW files Ga_d_GW, Ge_d_GW and Sb_GW. The undoped host's Fermi surface for that many carriers comes from fine k-meshes of its primitive cell, in the same method, at 0 K, and gives the rigid bands' values. The unfolded band's shift and slope at 4 pairs of k-points then give the values with the dopant, and those with the same carriers in a uniform background in its place. Those points lie away from the array's Bragg planes, on HSE06's surface for the nearest of 0.5, 1, 2 or 3 carriers in the cell. An ordered array also slows an orbital just by mixing in the host's states that it folds nearby, as a random alloy wouldn't. So the slope is divided by that which the same mixture of up to 14 of the nearest would have in the rigid bands. The Fermi level and the edges keep the array's repulsion between those states, except among nearly level ones, whose mean is taken. The optical mass is ne²/ε₀ωp², with ωp unscreened, so a measured plasma edge lies lower by about √ε∞. It has no enhancement by phonons. None of these functionals has the carriers' dynamical screening, which narrows a real doped crystal's gap, and only the hybrid has part of their exchange. The absorption edge is the lowest vertical transition that the carriers don't block, whether or not it's allowed, with no excitons or band tails. The band that holds no carriers is taken to shift as its edge does. The array folds host states near the conduction edge onto each other, and the dopant's self-consistent potential mixes them. The scattering potential is the root-mean-square matrix element between those that first become nearly level, about 0.14 eV from the edge and 0.89 Å⁻¹ apart, times the cell's volume. Where a second band is nearly level at the same wavevector, the mean includes the element with it too, which may be zero by symmetry. In the Born approximation the rate of scattering between them goes as its square. It isn't a mobility, and says nothing of scattering between other states. It's left out where the dopant mixes them strongly with further levels.", "known_error": "The masses missed our check against measured plasma energies: for 10 pairs of host and dopant, HSE06's median error was 32%, and the meta-GGAs' 19 to 34%. In HSE06, Mo in In₂O₃ got no mass, and counts as a miss. P in Ge was within 1%, Sn in In₂O₃ about 10% too light, C in GaAs 45% too heavy, and Nb in SrTiO₃ 65% too light. Two labs' masses for Al in ZnO themselves differ by a factor of 1.8. The rise of the absorption edge, or of the Fermi level over the valence edge, missed our check: for 10 donors in oxides and GaN, HSE06's was always above the measured one, by a median of 0.24 eV, or 82%, and the meta-GGAs' by 0.23 to 0.29 eV. It had the right order in 39 of the 41 pairs of one lab's samples that differ by over 0.05 eV. The gap's narrowing by carriers missed our check: for Si in β-Ga₂O₃ and Zn in GaAs, HSE06 gave only about 12% of that inferred from measurements, and the meta-GGAs about 5%. In our tests on F in ZnO and Al in Si, a cutoff of 620 eV with finer grids moved the meta-GGAs' change of gap, Fermi level and mass by at most 1%. For Al in 54 atoms of Si, a finer k-mesh moved HSE06's by 3%, 1% and under 1%. The array's shape matters. For 147 dopants in two shapes of cell, scaled to one concentration, r²SCAN's change of gap differed by a median of 0.012 eV (28% of it), and for one in ten by over 0.04 eV, or more than its own size. Between two shapes of cell, for 120 donors and acceptors in r²SCAN, the dopant's effect on the Fermi level differed by a median of 0.006 eV (2% of its depth), and for one in ten by over 0.04 eV (9%). Its effect on the mass differed by under 4% of the mass for nine in ten.", "r²SCAN, a meta-GGA": {"k_mesh": "5×5×5, through Γ", "spin": "It was started with a moment, and lost it.", "outcome": "Each dopant gives 1 free electron to the host's conduction band, or 5.5×10²⁰ cm⁻³.", "gap_change_eV": -0.062, "conduction_edge": {"shift_eV": -0.097, "weight_kept_percent": 97, "on_the_dopant_percent": 5.3, "split_between": [{"shift_eV": -0.278, "weight_percent": 43}, {"shift_eV": 0.048, "weight_percent": 54}]}, "valence_edge": {"shift_eV": -0.035, "weight_kept_percent": 100, "on_the_dopant_percent": 0.6}, "next_valleys": [{"band": "conduction", "at": "L", "from_the_edge_when_undoped_eV": 0.194, "change_eV": 0.013}, {"band": "conduction", "at": "0.81 of the way from Γ to X", "from_the_edge_when_undoped_eV": 0.557, "change_eV": 0.044}], "free_electrons": {"undoped_in_a_uniform_background": {"gap_change_eV": 0.0, "fermi_level_above_the_conduction_edge_eV": 0.539, "absorption_edge's_rise_eV": 0.561, "optical_mass_in_electron_masses": 0.169, "unscreened_plasma_energy_eV": 2.12}, "undoped_with_rigid_bands": {"fermi_level_above_the_conduction_edge_eV": 0.544, "absorption_edge's_rise_eV": 0.566, "optical_mass_in_electron_masses": 0.169, "unscreened_plasma_energy_eV": 2.12}, "rigid_bands'_change_with_spin_orbit_coupling": {"fermi_level's_depth_eV": -0.003, "optical_mass_percent": 1}}, "scattering_potential_for_electrons_eV_ang3": 130.0, "notes": ["We couldn't follow the unfolded band at the sampled k-points, where the dopant mixes strongly with it or another band crosses it, so it's given no Fermi level or mass."]}, "TASK, a meta-GGA made for band gaps": {"k_mesh": "5×5×5, through Γ", "spin": "It was started with a moment, and lost it.", "outcome": "Each dopant gives 1 free electron to the host's conduction band, or 5.5×10²⁰ cm⁻³.", "gap_change_eV": -0.072, "conduction_edge": {"shift_eV": -0.104, "weight_kept_percent": 97, "on_the_dopant_percent": 5.5, "split_between": [{"shift_eV": -0.323, "weight_percent": 41}, {"shift_eV": 0.055, "weight_percent": 56}]}, "valence_edge": {"shift_eV": -0.031, "weight_kept_percent": 100, "on_the_dopant_percent": 0.6}, "next_valleys": [{"band": "conduction", "at": "L", "from_the_edge_when_undoped_eV": 0.225, "change_eV": 0.012}, {"band": "conduction", "at": "0.81 of the way from Γ to X", "from_the_edge_when_undoped_eV": 0.684, "change_eV": 0.044}], "free_electrons": {"undoped_in_a_uniform_background": {"gap_change_eV": -0.005, "fermi_level_above_the_conduction_edge_eV": 0.54, "absorption_edge's_rise_eV": 0.568, "optical_mass_in_electron_masses": 0.174, "unscreened_plasma_energy_eV": 2.09}, "undoped_with_rigid_bands": {"fermi_level_above_the_conduction_edge_eV": 0.546, "absorption_edge's_rise_eV": 0.579, "optical_mass_in_electron_masses": 0.174, "unscreened_plasma_energy_eV": 2.08, "states_at_the_fermi_level_per_eV_cm3": 2.8e+21}}, "scattering_potential_for_electrons_eV_ang3": 160.0, "notes": ["We couldn't follow the unfolded band at the sampled k-points, where the dopant mixes strongly with it or another band crosses it, so it's given no Fermi level or mass."]}, "LAK, a meta-GGA made for gaps and bonding": {"k_mesh": "5×5×5, through Γ", "spin": "It was started with a moment, and lost it.", "outcome": "Each dopant gives 1 free electron to the host's conduction band, or 5.5×10²⁰ cm⁻³.", "gap_change_eV": -0.069, "conduction_edge": {"shift_eV": -0.104, "weight_kept_percent": 96, "on_the_dopant_percent": 4.4, "split_between": [{"shift_eV": -0.333, "weight_percent": 34}, {"shift_eV": 0.019, "weight_percent": 62}]}, "valence_edge": {"shift_eV": -0.035, "weight_kept_percent": 100, "on_the_dopant_percent": 0.6}, "next_valleys": [{"band": "conduction", "at": "L", "from_the_edge_when_undoped_eV": 0.126, "change_eV": 0.019}, {"band": "conduction", "at": "0.81 of the way from Γ to X", "from_the_edge_when_undoped_eV": 0.455, "change_eV": 0.052}], "free_electrons": {"undoped_in_a_uniform_background": {"gap_change_eV": -0.005, "fermi_level_above_the_conduction_edge_eV": 0.462, "absorption_edge's_rise_eV": 0.479, "optical_mass_in_electron_masses": 0.176, "unscreened_plasma_energy_eV": 2.07}, "undoped_with_rigid_bands": {"fermi_level_above_the_conduction_edge_eV": 0.464, "absorption_edge's_rise_eV": 0.486, "optical_mass_in_electron_masses": 0.177, "unscreened_plasma_energy_eV": 2.07, "states_at_the_fermi_level_per_eV_cm3": 3.2e+21}}, "scattering_potential_for_electrons_eV_ang3": 140.0, "notes": ["We couldn't follow the unfolded band at the sampled k-points, where the dopant mixes strongly with it or another band crosses it, so it's given no Fermi level or mass."]}, "no_result": {"HSE06": "It wasn't run in this cell."}}, "run_times": ["PBEsol relaxation of a doped cell in VASP, 6 runs (64 atoms): 126 to 242 s each on 16 vCPUs (AMD EPYC).", "r²SCAN relaxation of a doped cell in VASP, 4 runs (64 atoms): 765 to 6,019 s each on 32 vCPUs (AMD EPYC, Intel Xeon).", "r²SCAN bands of the doped cell in VASP, 2 runs (64 atoms): 1,687 to 2,382 s each on 32 vCPUs (Intel Xeon).", "r²SCAN stress of the doped cell in VASP, 2 runs (64 atoms): 2,889 to 3,945 s each on 32 vCPUs (AMD EPYC).", "r²SCAN stress of the undoped cell in VASP (64 atoms): 1,330 s on 32 vCPUs (Intel Xeon).", "r²SCAN bands of the undoped cell in VASP (64 atoms): 1,510 s on 32 vCPUs (AMD EPYC).", "r²SCAN bands of the undoped cell with carriers in a uniform background in VASP (64 atoms): 1,366 s on 32 vCPUs (AMD EPYC).", "TASK bands of the doped cell in VASP (64 atoms): 3,940 s on 32 vCPUs (AMD EPYC).", "TASK bands of the undoped cell in VASP (64 atoms): 1,824 s on 32 vCPUs (AMD EPYC).", "TASK bands of the undoped cell with carriers in a uniform background in VASP (64 atoms): 2,585 s on 32 vCPUs (Intel Xeon).", "LAK bands of the doped cell in VASP (64 atoms): 4,215 s on 32 vCPUs (AMD EPYC).", "LAK bands of the undoped cell in VASP (64 atoms): 1,445 s on 32 vCPUs (Intel Xeon).", "LAK bands of the undoped cell with carriers in a uniform background in VASP (64 atoms): 1,053 s on 32 vCPUs (Intel Xeon)."]}